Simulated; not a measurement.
{"formula": "Sc6SbS4", "space_group": "Cmcm", "property": "Mössbauer parameters", "of": {"nucleus": "121Sb"}, "method": {"name": "r²SCAN", "program": "dft", "known_error": "In our tests its isomer shifts missed 16 measured ones by 0.5 mm/s on average, and its quadrupole couplings missed 83 measured ones of various elements, three of them Sb's, by 10% in the median."}, "notes": ["The parameters are for atoms at rest. Velocities are for the γ ray of 37.13 keV. The coupling is eQVzz, for the ground level's tabulated quadrupole moment Q of −543 mb (Stone, IAEA, INDC(NDS)-0833, 2021).", "The isomer shift is against InSb, from the density at the nucleus by a straight line that is fitted to the measured shifts of 16 sites. In our tests that line put InSb itself at +0.47 mm/s, and not at zero. How well it ranks similar crystals hasn't been tested.", "Spin–orbit coupling is left out, which can move the gradients at and beside Sb. In our tests it moved some heavy elements' by next to nothing, and Bi's in Bi₂Se₃ by over half.", "Where the asymmetry is near 1, the signs and Vzz's axis say little."], "structure": {"cell": {"a": 3.77, "b": 12.114, "c": 18.675}, "sites": [["Sc", "4a", 0, 0, 0], ["Sc", "4c", 0, 0.1518, 0.25], ["Sc", "8f", 0, 0.2738, 0.5848], ["Sc", "8f", 0, 0.4595, 0.1596], ["Sb", "4c", 0, 0.8327, 0.25], ["S", "8f", 0, 0.0916, 0.1227], ["S", "8f", 0, 0.3615, 0.0409]], "relaxed_in": "r²SCAN", "starting_structure": "a calculated one from the Alexandria database"}, "values": {"sites": {"Sb": {"isomer_shift_mm_per_s": 1.7, "quadrupole_coupling_mm_per_s": 5.17, "Vzz_1e21_V_per_m2": -11.8, "asymmetry": 0.84, "Vzz_axis": "along a"}}}, "ground_state": {"method": "r²SCAN", "program": "dft", "energy_above_hull_meV_per_atom": 20, "magnetic_order": "none"}, "notes_on_the_results": {"notes": ["By Löwdin's projections, Sb's valence shell holds 1.57 s and 4.09 p electrons, of which the p orbital along the axis of Vzz holds 1.38 electrons, and the two across it 1.36 each on average. These counts move charge from anions to cations, so they compare only between sites with like neighbours, and to about 0.03 electron. In our tests an imbalance of under 0.2 electron followed the gradient poorly. In a few test crystals an s electron was worth about −19 mm/s of shift, and a p electron +1."]}, "run_times": {"this_property": ["r²SCAN single point with electric field gradients, 2 runs (22 atoms): 22 s (216 k-points) and 25 s (432 k-points) on 16 vCPUs (AMD EPYC).", "r²SCAN single point (22 atoms, 216 k-points): 28 s on 16 vCPUs (AMD EPYC).", "Together these used 20 vCPU-minutes."]}}